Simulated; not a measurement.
{"formula": "SrPd2GaSn", "space_group": "P4/nmm", "property": "relaxed structure and formation energy", "method": {"name": "r²SCAN", "program": "dft", "known_error": "On alloys and other crystals with few anions or none in our tests, it missed measured formation enthalpies by 0.05 eV per atom and volumes by 1.5% on average. Its competing phases and elements may have used any of our builds. Put on one zero, their energies agreed within 0.13 meV per atom in nine of ten, but about one magnetic run in fifty ended in another state."}, "notes": ["A learned potential took the relaxation's first steps, and DFT finished it. No distortion of lower symmetry was looked for, except any that an order of spins or orbitals brings, so the crystal may be unstable against one.", "The values with spin–orbit coupling rest on a further run, with no atom moved. All the others leave it out.", "The hull is built from a list of measured and predicted phases of these elements, in the same method. Most of those were relaxed by a learned potential and then loosely by DFT, which in a few left the potential's cell as it was.", "In our tests the cohesive energies of 22 transition metals missed by 0.4 eV per atom on average, and a compound carries its elements' errors in proportion.", "The states at the Fermi level are averaged over about 0.1 eV.", "A label such as Pd1 counts that element's sites, in the structure's order.", "Our list of phases has no other structure of this formula, so none was compared.", "r²SCAN puts grey tin, the reference for Sn, about 0.1 eV per atom too far below white tin, the metal (against the real difference in Mehl et al., arXiv:2010.07168). So a metal's formation energy can be about 0.1 eV too high for each Sn atom, as our fit to measured intermetallics also finds, with a wide scatter. That changes its energy above the hull only where elemental Sn is a competing phase."], "values": {"formation_energy_eV_per_atom": -0.736, "energy_above_hull_meV_per_atom": 38, "cohesive_energy_eV_per_atom": 3.96, "band_gap_eV": 0.0, "states_at_fermi_level_per_eV_per_atom": 0.54, "unenhanced_sommerfeld_coefficient_mJ_per_K2_per_mol_of_atoms": 1.27, "density_g_per_cm3": 7.47, "volume_Å3_per_atom": 21.73, "magnetic_order": "none", "formation_energy_with_spin_orbit_eV_per_atom": -0.733, "band_gap_with_spin_orbit_eV": 0.0, "states_at_fermi_level_with_spin_orbit_per_eV_per_atom": 0.54, "dimensions_of_bonding": 3, "is_polar": false, "nearest_neighbours_Å": {"Pd–Ga": 2.54, "Pd–Sn": 2.67, "Sr–Ga": 3.42}, "neighbours": {"Sr": "4 Ga at 3.42 Å, 9 Pd (4 at 3.47, 4 at 3.56 and 1 at 3.62 Å) and 4 Sn at 3.48 Å [1 more Sn at 3.95 Å]", "Pd1": "4 Sn at 2.67 Å, 4 Pd at 3.26 Å and 4 Sr at 3.47 Å", "Pd2": "4 Ga at 2.54 Å, 1 Sn at 2.68 Å and 5 Sr (4 at 3.56 and 1 at 3.62 Å)", "Ga": "4 Pd at 2.54 Å, 4 Ga at 3.26 Å and 4 Sr at 3.42 Å", "Sn": "5 Pd (4 at 2.67 and 1 at 2.68 Å) and 4 Sr at 3.48 Å [1 more Sr at 3.95 Å]"}, "lowest_mixture_of_other_formulas": [{"formula": "SrPd3Ga2", "space_group": "P6/mmm", "share_of_atoms": 0.6, "formation_energy_eV_per_atom": -0.812, "structure_is_from": "OQMD"}, {"formula": "SrPdSn2", "space_group": "Cmcm", "share_of_atoms": 0.4, "formation_energy_eV_per_atom": -0.716, "structure_is_by_analogy": true}], "energy_above_that_mixture_meV_per_atom": 38}, "structure": {"origin_choice": 2, "cell": {"a": 4.605, "c": 10.25}, "sites": [["Sr", "2c", 0.25, 0.25, 0.2528], ["Pd", "2a", 0.75, 0.25, 0], ["Pd", "2c", 0.25, 0.25, 0.6058], ["Ga", "2b", 0.75, 0.25, 0.5], ["Sn", "2c", 0.25, 0.25, 0.8673]], "relaxed_in": "r²SCAN", "before_relaxation": {"source": "a calculated one from the Open Quantum Materials Database", "space_group": "P4/nmm", "origin_choice": 2, "cell": {"a": 4.605, "c": 10.54}, "sites": [["Sr", "2c", 0.25, 0.25, 0.254], ["Pd", "2a", 0.75, 0.25, 0], ["Pd", "2c", 0.25, 0.25, 0.6109], ["Ga", "2b", 0.75, 0.25, 0.5], ["Sn", "2c", 0.25, 0.25, 0.867]]}}, "notes_on_the_results": {"notes": ["The formation energy is relative to fcc Sr (ferromagnetic in r²SCAN, unlike the real metal; the moments lower that metal by about 8 meV per Sr atom), fcc Pd (ferromagnetic in r²SCAN, unlike the real metal; the moments lower that metal by about 10 meV per Pd atom), α-Ga and grey Sn.", "No lower state came from starting with parallel or opposed spins."]}, "run_times": {"relaxation_and_ground_state": ["The learned potential PET-MAD, first guess at the structure, which DFT may not use (10 atoms): 19 s on 4 vCPUs (AMD EPYC).", "r²SCAN single point, 9 runs: from 11 s (10 atoms, 144 k-points, light settings) to 33 s (10 atoms, 144 k-points, spin-polarised, light settings) on 4 vCPUs (AMD EPYC), summing to 3.2 min.", "r²SCAN single point, 2 runs (20 atoms, 72 k-points, spin-polarised, light settings): 16 to 19 s each on 16 vCPUs (AMD EPYC).", "r²SCAN relaxation (10 atoms, 192 k-points, 5 steps): 12 s on 16 vCPUs (AMD EPYC).", "r²SCAN single point with band energies (10 atoms, 196 k-points, bands at 121 k-points): 14 s on 16 vCPUs (AMD EPYC).", "r²SCAN single point with density of states (10 atoms, 147 k-points, 1,176-point k-mesh for the density of states): 11 s on 16 vCPUs (AMD EPYC).", "r²SCAN+SOC single point with density of states (10 atoms, 147 k-points, 1,176-point k-mesh for the density of states): 38 s on 16 vCPUs (AMD EPYC).", "Together these used 43 vCPU-minutes."]}}